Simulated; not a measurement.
{"material": "ZrO2 with uncompensated vacancies on 1.56% of the O sites, as a (001) film at 0% biaxial strain", "series": ["ZrO2 with n uncompensated anion vacancies, in a cell of 32 formula units, as a (001) film at 0% strain: the number n changes", "Fluorite oxides with 1 uncompensated anion vacancy, in a cell of 32 formula units, as a (001) film at 0% strain: the host changes", "ZrO2 with 1 uncompensated anion vacancy, in a cell of 32 formula units, as a (001) film: the strain changes"], "method": "Plane-wave PAW DFT in our DFT code, with static nuclei, in a neutral periodic cell of 32 formula units, Zr32O63. Structures were searched with the learned potential PET-MAD, which also proposed the steps, and relaxed on r²SCAN+rVV10's forces at the k-point (¼, ¼, ¼). Values in r²SCAN, PBEsol and LDA are each relaxed again in that functional, on its own lattice, and HSE06's are single points on the r²SCAN+rVV10 structures. Energies, gaps and charges are taken on four k-points that include Γ, after a search for lower electronic states, which also tries spin in the main method, and in the others if the gap is narrow. A gap is between the last filled and the first empty level there, a defect's included. The smooth cutoff is centred at 570 eV, or 510 eV in HSE06. The film is a bulk cell with no surfaces, whose plane is held at this strain from the same composition's stress-free polar phase (positive is tensile). It can stretch and shear out of that plane. The polar phase's long axis is a, its polar and spacer layers alternate along b, and its polar axis is c. Space groups are those of the pure oxides. The starting state was tested for a plateau by relaxing its atoms further, towards 0.001 eV/Å, and then its cell if they moved, and any fall of over 0.5 meV per formula unit was kept. The reversed states and any minimum on a route weren't tested so. Coordinations are Hoppe's effective ones, with their weighted bond lengths. The dopants' and vacancies' sites aren't searched again in the reversed state, so it can differ in energy. Uniform reversal is a climbing elastic band on which the rows of anions along c are held in step, as is the ions' net shift along a and b. The atoms are otherwise free. A barrier is its top over the starting state. That top wasn't tested for a second unstable direction, so a lower way may lie beside it. The polarisation is half the charge that a reversal moves along c, by Berry phases. Those phases, and the images' and the reversed state's energies, are at (¼, ¼, ¼). The steepest slope is the field along c at which the band's own path would run downhill throughout. Nothing is relaxed in a field, so it only estimates the intrinsic coercive field. Real films switch by nuclei and moving walls, at lower fields. The free path holds no atoms, and its barrier depends on the cell's size. It was searched with PET-MAD, on which its way between the saddles rests. The other methods have only the saddle that is highest in the main one. PET-MAD would relax an uncompensated vacancy as a charged one, so it searched with those filled, and DFT refined the summits with them empty. So a path that begins at such a vacancy wasn't looked for.", "known_errors": ["The checks against measurements give mean differences, for r²SCAN+rVV10 unless another method is named. Our marks were set beforehand. A value's is in brackets, and changes between compositions or stresses have to be within 50% of their size, with 80% going the right way.", "The polarisation by the tetragonal route, against spontaneous ones inferred from Y-doped HfO2 films: 12% off on 3 values (mark 20%). This met our marks.", "That polarisation, against √3 times the remanent one of (111) HfO2 films with Ce, Y or Zr: 2.1 times as large on 5 values (mark 20%); the changes are 46% off; 2 of 2 go the right way. This missed our marks. A remanent value counts only the part of a film that is polar and switches.", "The steepest slope of a uniform reversal's energy against its polarisation, on the route where it's least, against the coercive fields along c of (111) HfO2 films with Ce, Y or Zr: 7.7 times as large on 5 values (mark 50%). This missed our marks. Films switch by nuclei and moving walls.", "Barriers have no measured values. Other dopants weren't checked, nor the effects of vacancies or strain.", "VASP's r²SCAN+rVV10 differs by 4% on 22 barriers (of 74 meV per formula unit on average).", "In undoped crystals, on 24 barriers (of 106 meV per formula unit on average), the differences from the RPA are 5% for r²SCAN+rVV10, 7% for r²SCAN, 5% for PBEsol, 9% for LDA and 12% for HSE06.", "The free path is searched twice, the second time harder, and the lower sound one is kept. ", "Our DFT code warns that the Berry phases' mesh is coarse, but 2×2×4 k-points changed 15 polarisations by 0.3% at most.", "Another quasi-random arrangement of the dopants changed 48 uniform barriers by 11% on average, and 37 meV per formula unit at most."], "doubts": ["Some of these results are doubtful; see the notes after them."], "starting_state": {"r²SCAN+rVV10": {"a_b_c_A": [5.27, 5.061, 5.074], "volume_per_cation_site_A3": 33.84, "by_element": {"Zr": {"coordination": 6.6, "bond_A": 2.145, "bader_charge_e": 2.65}, "O": {"coordination": 3.4, "bond_A": 2.144, "bader_charge_e": -1.35}}, "mean_anion_shifts_from_fluorite_A": {"tetragonal_along_a": 0.363, "polar_along_c": 0.298, "antipolar_along_c": 0.29}, "mean_stress_in_the_plane_GPa": 0.0}, "gap_eV": {"r²SCAN+rVV10": 1.69, "HSE06": 2.32}}, "uniform_reversal": {"by the tetragonal structure": {"motion": "The threefold oxygens go back through their fluorite sites, and the same layers end polar.", "barrier_meV_per_formula_unit": {"r²SCAN+rVV10": 43.1, "r²SCAN": 41.2, "PBEsol": 43.4, "LDA": 42.0, "HSE06": 41.2}, "polarisation_uC_per_cm2": {"r²SCAN+rVV10": 54.7, "r²SCAN": 52.4, "PBEsol": 55.4, "LDA": 57.6}, "steepest_slope_as_a_field_there_and_back_MV_per_cm": {"r²SCAN+rVV10": [10.6, 10.7], "r²SCAN": [10.2, 10.3], "PBEsol": [10.5, 10.6], "LDA": [11.2, 10.9]}, "reversed_state's_energy_meV_per_formula_unit": {"r²SCAN+rVV10": 0.1, "r²SCAN": 0.0, "PBEsol": 0.1, "LDA": 0.2}, "r²SCAN+rVV10": {"tetragonal_minimum": "yes", "anions'_mean_travel_against_the_cations_A": 0.595, "effective_charge_of_an_anion_over_that_travel_e": -1.97, "images": {"charge_switched_uC_per_cm2": [0.0, 6.9, 14.1, 22.1, 30.9, 42.0, 54.7, 67.7, 78.6, 87.6, 95.3, 102.4, 109.3], "energy_meV_per_formula_unit": [0.0, 6.0, 21.1, 36.9, 43.3, 36.9, 30.3, 36.9, 43.2, 36.5, 21.0, 6.2, 0.1], "largest_force_left_eV_per_A": 0.05}}, "top": {"r²SCAN+rVV10": {"a_b_c_A": [5.27, 5.061, 5.095], "angles_deg": [89.9, 90.2, 90.0], "volume_per_cation_site_A3": 33.97, "by_element": {"Zr": {"coordination": 6.2, "bond_A": 2.134, "bader_charge_e": 2.66}, "O": {"coordination": 3.2, "bond_A": 2.134, "bader_charge_e": -1.35}}, "mean_anion_shifts_from_fluorite_A": {"tetragonal_along_a": 0.311, "polar_along_c": 0.122, "antipolar_along_c": 0.093}, "mean_stress_in_the_plane_GPa": 0.0}, "gap_eV": {"r²SCAN+rVV10": 1.61, "HSE06": 2.26}}}, "with the layers changing roles": {"motion": "The spacer layers turn polar as the polar ones turn into spacers. Halfway is the Pbcn structure, or the tetragonal one where the antipolar shift vanishes.", "barrier_meV_per_formula_unit": {"r²SCAN+rVV10": 43.3, "PBEsol": 43.6, "LDA": 42.2, "HSE06": 41.3}, "polarisation_uC_per_cm2": {"r²SCAN+rVV10": 54.3, "r²SCAN": 52.1, "PBEsol": 55.1, "LDA": 57.3}, "steepest_slope_as_a_field_there_and_back_MV_per_cm": {"r²SCAN+rVV10": [10.9, 9.0], "PBEsol": [11.1, 9.2], "LDA": [11.1, 9.5]}, "reversed_state's_energy_meV_per_formula_unit": {"r²SCAN+rVV10": 7.8, "r²SCAN": 7.8, "PBEsol": 6.9, "LDA": 6.0}, "no_field": "In r²SCAN the band takes another way, or is too irregular for one.", "antipolar_shift_near_halfway_A": {"r²SCAN+rVV10": 0.0, "r²SCAN": 0.2, "PBEsol": 0.0, "LDA": 0.0}, "r²SCAN+rVV10": {"anions'_mean_travel_against_the_cations_A": 0.581, "effective_charge_of_an_anion_over_that_travel_e": -2.0, "images": {"charge_switched_uC_per_cm2": [0.0, 9.8, 19.7, 30.8, 38.4, 46.9, 55.6, 62.9, 69.8, 78.6, 88.0, 98.1, 108.6], "energy_meV_per_formula_unit": [0.0, 11.6, 33.2, 43.5, 39.9, 33.2, 30.8, 33.4, 38.9, 43.0, 36.8, 19.0, 7.8], "largest_force_left_eV_per_A": 0.08}}, "top": {"r²SCAN+rVV10": {"a_b_c_A": [5.27, 5.061, 5.095], "angles_deg": [89.9, 90.2, 90.0], "volume_per_cation_site_A3": 33.97, "by_element": {"Zr": {"coordination": 6.2, "bond_A": 2.134, "bader_charge_e": 2.66}, "O": {"coordination": 3.2, "bond_A": 2.134, "bader_charge_e": -1.35}}, "mean_anion_shifts_from_fluorite_A": {"tetragonal_along_a": 0.312, "polar_along_c": 0.122, "antipolar_along_c": 0.093}, "mean_stress_in_the_plane_GPa": -0.1}, "gap_eV": {"r²SCAN+rVV10": 1.62, "HSE06": 2.27}}}, "across the cation planes": {"motion": "The threefold oxygens go on through a plane of cations, by the Pbcm structure. That moves charge the opposite way to the other two routes.", "barrier_meV_per_formula_unit": {"r²SCAN+rVV10": 121.4, "r²SCAN": 136.5, "PBEsol": 126.0, "LDA": 118.9, "HSE06": 157.7}, "polarisation_uC_per_cm2": {"r²SCAN+rVV10": 65.4, "r²SCAN": 67.1, "PBEsol": 65.3, "LDA": 64.9}, "steepest_slope_as_a_field_there_and_back_MV_per_cm": {"r²SCAN+rVV10": [13.2, 13.2], "r²SCAN": [14.2, 14.3], "PBEsol": [13.7, 13.7], "LDA": [13.7, 13.6]}, "reversed_state's_energy_meV_per_formula_unit": {"r²SCAN+rVV10": 0.0, "r²SCAN": 0.0, "PBEsol": 0.1, "LDA": 0.1}, "r²SCAN+rVV10": {"anions'_mean_travel_against_the_cations_A": 0.694, "effective_charge_of_an_anion_over_that_travel_e": -2.02, "images": {"charge_switched_uC_per_cm2": [0.0, 8.0, 18.6, 32.1, 48.1, 65.6, 82.8, 98.6, 112.1, 122.8, 130.9], "energy_meV_per_formula_unit": [0.0, 7.4, 31.5, 68.8, 105.7, 121.3, 105.8, 69.7, 32.2, 7.5, 0.0], "largest_force_left_eV_per_A": 0.07}}, "top": {"r²SCAN+rVV10": {"a_b_c_A": [5.27, 5.061, 4.922], "volume_per_cation_site_A3": 32.82, "by_element": {"Zr": {"coordination": 6.1, "bond_A": 2.13, "bader_charge_e": 2.64}, "O": {"coordination": 3.1, "bond_A": 2.118, "bader_charge_e": -1.34}}, "mean_anion_shifts_from_fluorite_A": {"tetragonal_along_a": 0.382, "polar_along_c": 0.626, "antipolar_along_c": 0.626}, "mean_stress_in_the_plane_GPa": 0.1}, "gap_eV": {"r²SCAN+rVV10": 1.97, "HSE06": 2.58}}}}, "easiest_uniform_route": {"r²SCAN+rVV10": "by the tetragonal structure or with the layers changing roles (within 2 meV)", "PBEsol": "by the tetragonal structure or with the layers changing roles (within 2 meV)", "LDA": "by the tetragonal structure or with the layers changing roles (within 2 meV)", "HSE06": "by the tetragonal structure or with the layers changing roles (within 2 meV)"}, "lowest_free_path_found": {"search": "PET-MAD relaxed 14 paths, towards 3 reversed states. The one that was kept, by its r²SCAN+rVV10 top, began as the route across the cation planes, taken by single rows of oxygen. It has 8 high summits in PET-MAD, of which r²SCAN+rVV10 refined 2.", "barrier_meV_per_formula_unit": {"r²SCAN+rVV10": 33.8, "r²SCAN": 34.8, "PBEsol": 30.8, "LDA": 32.8, "HSE06": 38.1}, "PET-MAD": {"deepest_well_on_the_way_under_both_polar_states_meV_per_formula_unit": 14}, "r²SCAN+rVV10": {"barrier_eV_per_cell": 1.08, "barrier_over_the_lowest_uniform_one": 0.78, "rows_of_oxygen_at_the_top": {"under a fifth of the way": 0, "on their way": 4, "over four fifths of the way": 4}}, "top": {"r²SCAN+rVV10": {"a_b_c_A": [5.27, 5.061, 5.078], "angles_deg": [92.6, 90.1, 90.0], "volume_per_cation_site_A3": 33.83, "by_element": {"Zr": {"coordination": 6.6, "bond_A": 2.143, "bader_charge_e": 2.65}, "O": {"coordination": 3.4, "bond_A": 2.14, "bader_charge_e": -1.34}}, "mean_anion_shifts_from_fluorite_A": {"tetragonal_along_a": 0.312, "polar_along_c": 0.86, "antipolar_along_c": 0.866}, "mean_stress_in_the_plane_GPa": 0.4}, "gap_eV": {"r²SCAN+rVV10": 1.78, "HSE06": 2.39}}}, "changes": {"from": "ZrO2 with uncompensated vacancies on 1.56% of the O sites, stress-free", "the barrier to uniform reversal by the tetragonal structure, in meV per formula unit": {"r²SCAN+rVV10": 1.8, "r²SCAN": 1.4, "PBEsol": 2.1, "LDA": 3.1, "HSE06": 1.7, "methods_agree_on_the_sign": "too close to tell"}, "the barrier to uniform reversal with the layers changing roles, in meV per formula unit": {"r²SCAN+rVV10": 1.9, "PBEsol": 2.1, "LDA": 3.2, "HSE06": 1.6, "methods_agree_on_the_sign": "too close to tell among these, but there is no value in r²SCAN"}, "the barrier to uniform reversal across the cation planes, in meV per formula unit": {"r²SCAN+rVV10": 1.8, "r²SCAN": 2.2, "PBEsol": 1.9, "LDA": 2.1, "HSE06": 1.9, "methods_agree_on_the_sign": "too close to tell"}, "the barrier on the lowest free path found, in meV per formula unit": {"r²SCAN+rVV10": -6.9, "r²SCAN": -4.4, "PBEsol": -9.2, "LDA": -3.5, "HSE06": -1.0, "methods_agree_on_the_sign": "too close to tell", "note": "The two paths lead to different reversed states, by different routes, which the methods can rank differently."}, "the polarisation that reverses by the tetragonal structure, in μC/cm²": {"r²SCAN+rVV10": 0.0, "r²SCAN": 0.0, "PBEsol": 0.0, "LDA": 0.0, "methods_agree_on_the_sign": "too close to tell"}, "the polarisation that reverses across the cation planes, in μC/cm²": {"r²SCAN+rVV10": 0.0, "r²SCAN": 0.0, "PBEsol": 0.0, "LDA": 0.0, "methods_agree_on_the_sign": "too close to tell"}}, "r²SCAN+rVV10_structure_at_the_top_by_the_tetragonal_structure": {"cell_A": [[10.54, 0.0, 0.0], [0.0, 10.123, 0.0], [-0.037, 0.022, 10.189]], "fractional_positions": {"Zr": "0.0045 0.0018 0.0119; 0.0078 0.0031 0.5094; 0.9920 0.2521 0.2662; 0.9930 0.2466 0.7616; 0.0084 0.5018 0.0110; 0.0075 0.5054 0.5130; 0.9944 0.7486 0.2625; 0.9939 0.7469 0.7611; 0.2424 0.0060 0.2556; 0.2436 0.0016 0.7625; 0.2517 0.2440 0.0154; 0.2581 0.2450 0.5100; 0.2456 0.5006 0.2619; 0.2440 0.5019 0.7615; 0.2576 0.7455 0.0106; 0.2573 0.7474 0.5100; 0.5063 0.0034 0.0108; 0.5065 0.0033 0.5107; 0.4935 0.2472 0.2608; 0.4922 0.2466 0.7621; 0.5068 0.5016 0.0110; 0.5060 0.5030 0.5113; 0.4934 0.7475 0.2609; 0.4933 0.7469 0.7616; 0.7450 0.0024 0.2626; 0.7433 0.0014 0.7615; 0.7588 0.2477 0.0120; 0.7549 0.2472 0.5130; 0.7436 0.5041 0.2629; 0.7429 0.5024 0.7616; 0.7580 0.7456 0.0101; 0.7551 0.7472 0.5117", "O": "0.1045 0.1297 0.3815; 0.1468 0.1336 0.6393; 0.1021 0.1371 0.8976; 0.0943 0.3762 0.1500; 0.1586 0.3851 0.4055; 0.0868 0.3895 0.6591; 0.1634 0.3904 0.9074; 0.1481 0.6305 0.1398; 0.1035 0.6320 0.3888; 0.1472 0.6332 0.6390; 0.1035 0.6330 0.8895; 0.0878 0.8948 0.1612; 0.1616 0.8874 0.4082; 0.0866 0.8897 0.6579; 0.1602 0.8871 0.9072; 0.3934 0.1166 0.1397; 0.3539 0.1153 0.3895; 0.3967 0.1164 0.6393; 0.3513 0.1177 0.8895; 0.3403 0.3618 0.1566; 0.4103 0.3616 0.4055; 0.3376 0.3617 0.6548; 0.4127 0.3626 0.9056; 0.3984 0.6160 0.1394; 0.3528 0.6150 0.3894; 0.3979 0.6167 0.6398; 0.3539 0.6176 0.8891; 0.3372 0.8594 0.1583; 0.4149 0.8569 0.4117; 0.3366 0.8608 0.6594; 0.4110 0.8623 0.9073; 0.6492 0.1330 0.1396; 0.6031 0.1334 0.3894; 0.6469 0.1313 0.6394; 0.6025 0.1324 0.8895; 0.5896 0.3880 0.1575; 0.6604 0.3885 0.4074; 0.5879 0.3867 0.6567; 0.6629 0.3877 0.9080; 0.6487 0.6341 0.1401; 0.6030 0.6327 0.3896; 0.6467 0.6318 0.6390; 0.6038 0.6319 0.8892; 0.5871 0.8901 0.1583; 0.6621 0.8891 0.4066; 0.5880 0.8869 0.6564; 0.6605 0.8871 0.9072; 0.9051 0.1219 0.1394; 0.8529 0.1205 0.3894; 0.8978 0.1161 0.6391; 0.8521 0.1159 0.8896; 0.8400 0.3655 0.1576; 0.9087 0.3661 0.4100; 0.8370 0.3593 0.6608; 0.9133 0.3598 0.9090; 0.8999 0.6192 0.1392; 0.8535 0.6208 0.3888; 0.8962 0.6165 0.6395; 0.8540 0.6145 0.8898; 0.8394 0.8654 0.1536; 0.9099 0.8654 0.4045; 0.8375 0.8608 0.6566; 0.9104 0.8595 0.9053"}}, "notes_on_the_results": {"doubts": ["In r²SCAN, the top of the route with the layers changing roles didn't settle, so it has no value there.", "In r²SCAN the band with the layers changing roles settled on another way than in r²SCAN+rVV10, so its top isn't counted as this route's barrier."]}, "run_times": ["tighter r²SCAN+rVV10 relaxations of the phases in our DFT code, 6 runs (95 atoms): 45 to 76 s each on 8 vCPUs (AMD EPYC, AMD EPYC 9755, Intel Xeon 6975P-C).", "one route's r²SCAN+rVV10 relaxations and elastic bands in our DFT code, with starts and steps from PET-MAD, 3 runs (95 atoms): 1,741 to 2,207 s each on 8 vCPUs (AMD EPYC 9755, Intel Xeon Platinum 8488C).", "a search for paths with PET-MAD, and its r²SCAN+rVV10 saddles in our DFT code, 2 runs (95 atoms): 1,585 to 2,040 s each on 16 vCPUs (AMD EPYC 9755, Intel Xeon 6975P-C).", "r²SCAN+rVV10 single points in our DFT code, with a search for lower electronic states and Bader charges (95 atoms): 3,733 s on 8 vCPUs (AMD EPYC 9755).", "the phases, bands and saddle relaxed again in r²SCAN, in our DFT code, with steps from PET-MAD (95 atoms): 9,037 s on 8 vCPUs (Intel Xeon Platinum 8488C).", "tighter r²SCAN relaxations of the phases in our DFT code (95 atoms): 235 s on 8 vCPUs (AMD EPYC 9755).", "r²SCAN single points in our DFT code, with a search for lower electronic states (95 atoms): 597 s on 8 vCPUs (AMD EPYC 9755).", "the phases, bands and saddle relaxed again in PBEsol, in our DFT code, with steps from PET-MAD (95 atoms): 1,555 s on 8 vCPUs (AMD EPYC 9755).", "tighter PBEsol relaxations of the phases in our DFT code (95 atoms): 156 s on 8 vCPUs (AMD EPYC 9755).", "PBEsol single points in our DFT code, with a search for lower electronic states (95 atoms): 127 s on 8 vCPUs (AMD EPYC 9755).", "the phases, bands and saddle relaxed again in LDA, in our DFT code, with steps from PET-MAD (95 atoms): 1,934 s on 8 vCPUs (AMD EPYC 9755).", "tighter LDA relaxations of the phases in our DFT code (95 atoms): 156 s on 8 vCPUs (AMD EPYC 9755).", "LDA single points in our DFT code, with a search for lower electronic states (95 atoms): 186 s on 8 vCPUs (Intel Xeon 6975P-C).", "HSE06 single points in our DFT code, with a search for lower electronic states (95 atoms): 74 s on one H100.", "r²SCAN+rVV10 single points in our DFT code, with a search for lower electronic states and Berry phases (95 atoms): 1,849 s on 8 vCPUs (AMD EPYC 9755).", "r²SCAN single points in our DFT code, with a search for lower electronic states and Berry phases (95 atoms): 1,683 s on 8 vCPUs (AMD EPYC 9755).", "PBEsol single points in our DFT code, with a search for lower electronic states and Berry phases (95 atoms): 402 s on 8 vCPUs (AMD EPYC 9755).", "LDA single points in our DFT code, with a search for lower electronic states and Berry phases (95 atoms): 374 s on 8 vCPUs (AMD EPYC 9755)."]}